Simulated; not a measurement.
{"material": "amorphous Hf₀.₉Sc₀.₁O₁.₉₅ on GaN", "family": "amorphous insulators on GaN and silicon carbide", "design": {"channel": "GaN", "host": "Hf", "guest": "Sc", "share": 0.1, "nitrogen": 0}, "what": "one cell of amorphous Hf₀.₉Sc₀.₁O₁.₉₅", "formula": "Hf32Sc4O70", "method": "Quenched from the melt with the learned potential PET-MAD, which also gave the vibrations, and relaxed with its cell in r²SCAN (our DFT code). The gap with vibrations is from one snapshot, so its difference from the gap at rest is noisy. A gap is at Γ. It passes over one filled level for every 20 anions, and up to as many empty ones that are spread over fewer than ten atoms. The optical permittivity is from r²SCAN in VASP.", "check_against_measurements": {"summary": "Barriers for holes were compared with 18 photoemission values from three groups, mostly of simple oxides on GaN. A change of insulator within one group's values was 0.63 eV off, against 1.03 eV for predicting no change, but among the metal oxides alone it was hardly better than predicting no change. Barriers for electrons failed the same check (1.6 eV off, no better than no change), and oxynitrides, the interface's own dipole and the other properties are unchecked.", "properties": {"barrier for holes": {"bar": "missed, with an error in a change of 0.63 eV, where 0.5 was allowed and predicting no change gives 1.03", "least_change_taken_as_resolved": "0.65 eV"}}, "failed": {"barrier for electrons": "an error in a change of 1.63 eV, against a bar of 0.50 and 1.60 for predicting no change"}}, "known_limit": "Against 12 measured cases on GaN and SiC, ten of this method's conduction edges were within about 0.8 eV, as often high as low. MgO's was about 3 eV too low, and that of an oxide of Al and Ti 1.5 eV too high. So a change in the barrier for electrons between insulators was no better than predicting none.", "caveats": ["By our own rule, a cell is partly crystallised if its cations' strongest Bragg peak is over half a perfect crystal's. Glassy ones have 0.15 to 0.4 of it, and some lie between.", "The hybrid's gaps of these glasses can miss those of real films by about 2 eV either way. Silica's is 9.9 eV against a measured 8.9 (Afanas'ev and Stesmans, 2000), and MgO's barriers on GaN are 2.3 eV for holes and 0.1 for electrons, against a measured 1.2 and 2.8 (Supardan and colleagues, 2019)."], "quench_ps": 14.4, "partly_crystallised": false, "density_g_cm3": 8.565, "optical_permittivity_zz": 4.099, "gap_ev": {"r2scan": 4.57, "hse06": 5.692, "dielectric_dependent_pbe0": 6.397, "dielectric_dependent_pbe0_with_vibrations": 6.291}, "cations": {"Hf": {"anions_around": 6.562, "median_bond_angstrom": 2.115}, "Sc": {"anions_around": 6.5, "median_bond_angstrom": 2.123}}, "largest_force_left_ev_angstrom": 0.028, "structure_from_learned_potential": {"lattice_angstrom": [[11.066, 0.0, 0.0], [0.0, 11.066, 0.0], [0.0, 0.0, 11.066]], "sites_fractional": [["Hf", 0.9632, 0.8729, 0.1376], ["O", 0.5707, 0.6318, 0.3331], ["O", 0.0201, 0.0087, 0.3837], ["Hf", 0.863, 0.1121, 0.3722], ["O", 0.671, 0.1199, 0.4136], ["O", 0.7535, 0.3017, 0.7065], ["O", 0.91, 0.8743, 0.724], ["Sc", 0.7396, 0.2337, 0.0647], ["O", 0.5414, 0.0694, 0.8932], ["O", 0.7334, 0.8332, 0.0256], ["O", 0.8235, 0.9502, 0.2463], ["O", 0.0565, 0.144, 0.568], ["O", 0.4696, 0.9417, 0.7085], ["O", 0.5762, 0.1223, 0.164], ["Hf", 0.6227, 0.0285, 0.5669], ["Hf", 0.9969, 0.5166, 0.0206], ["Sc", 0.1209, 0.6665, 0.2292], ["O", 0.3859, 0.7808, 0.2803], ["Hf", 0.7401, 0.4621, 0.7899], ["Hf", 0.5931, 0.2117, 0.7972], ["O", 0.4765, 0.6226, 0.5299], ["Hf", 0.5341, 0.4392, 0.0042], ["Hf", 0.6145, 0.2725, 0.3141], ["O", 0.905, 0.8131, 0.4983], ["O", 0.9386, 0.633, 0.6479], ["O", 0.5278, 0.1754, 0.6262], ["O", 0.5518, 0.3612, 0.4659], ["Hf", 0.054, 0.3315, 0.4973], ["O", 0.6959, 0.5736, 0.6552], ["O", 0.9725, 0.4677, 0.3972], ["O", 0.1329, 0.8442, 0.1936], ["O", 0.4492, 0.2786, 0.9626], ["Hf", 0.1638, 0.1679, 0.7222], ["Hf", 0.4954, 0.7907, 0.4284], ["O", 0.6859, 0.3254, 0.9223], ["Sc", 0.7775, 0.7915, 0.3552], ["O", 0.663, 0.839, 0.532], ["O", 0.9106, 0.5031, 0.8499], ["O", 0.2341, 0.8533, 0.9556], ["Hf", 0.979, 0.6352, 0.4664], ["Hf", 0.1336, 0.1074, 0.2564], ["O", 0.6112, 0.3491, 0.1453], ["Hf", 0.593, 0.7306, 0.951], ["Hf", 0.7988, 0.9412, 0.8723], ["Hf", 0.3316, 0.9537, 0.6028], ["Sc", 0.2414, 0.3915, 0.2463], ["O", 0.3425, 0.0426, 0.042], ["Hf", 0.2677, 0.6672, 0.9143], ["O", 0.5, 0.8739, 0.0575], ["O", 0.115, 0.5082, 0.5619], ["Hf", 0.3064, 0.8846, 0.1475], ["Hf", 0.4243, 0.6068, 0.2176], ["Hf", 0.6297, 0.529, 0.475], ["O", 0.2651, 0.5848, 0.7213], ["Hf", 0.0006, 0.9529, 0.5586], ["O", 0.0066, 0.2417, 0.3149], ["O", 0.0261, 0.3292, 0.6873], ["O", 0.617, 0.8619, 0.2925], ["O", 0.3911, 0.4355, 0.1479], ["O", 0.9599, 0.8991, 0.9539], ["O", 0.7907, 0.2196, 0.2416], ["O", 0.2903, 0.1355, 0.5842], ["O", 0.2527, 0.0199, 0.795], ["O", 0.874, 0.3908, 0.0861], ["O", 0.73, 0.4244, 0.3417], ["O", 0.7649, 0.063, 0.0108], ["O", 0.2794, 0.6721, 0.1053], ["O", 0.3921, 0.5279, 0.9164], ["O", 0.3317, 0.7882, 0.5252], ["Hf", 0.0677, 0.5405, 0.7417], ["O", 0.7316, 0.0749, 0.7448], ["O", 0.6982, 0.7996, 0.7996], ["O", 0.0286, 0.0443, 0.135], ["O", 0.3052, 0.5371, 0.3474], ["O", 0.0866, 0.4791, 0.1827], ["O", 0.5378, 0.3914, 0.7656], ["O", 0.782, 0.6375, 0.4604], ["O", 0.9341, 0.7203, 0.2837], ["O", 0.4293, 0.2434, 0.3109], ["O", 0.227, 0.235, 0.1576], ["O", 0.0057, 0.0825, 0.782], ["O", 0.4302, 0.7611, 0.8696], ["O", 0.1068, 0.7157, 0.8149], ["O", 0.1417, 0.6872, 0.4154], ["Hf", 0.4044, 0.194, 0.1158], ["Hf", 0.7852, 0.7437, 0.6414], ["O", 0.1482, 0.8986, 0.6404], ["O", 0.2148, 0.2984, 0.4119], ["O", 0.654, 0.5619, 0.9104], ["O", 0.2866, 0.0162, 0.2679], ["Hf", 0.8878, 0.3795, 0.2644], ["O", 0.5448, 0.6174, 0.0868], ["Hf", 0.3627, 0.4296, 0.7655], ["Hf", 0.388, 0.2667, 0.4925], ["Hf", 0.8827, 0.1858, 0.6657], ["Hf", 0.0949, 0.8953, 0.8286], ["O", 0.0016, 0.6838, 0.0702], ["O", 0.875, 0.2617, 0.4937], ["O", 0.1424, 0.5103, 0.9155], ["O", 0.2516, 0.2982, 0.7978], ["Hf", 0.408, 0.9522, 0.8882], ["O", 0.47, 0.974, 0.4763], ["O", 0.3455, 0.4171, 0.5798], ["Hf", 0.2864, 0.603, 0.5223], ["Hf", 0.6501, 0.9573, 0.1426], ["O", 0.8334, 0.0407, 0.5477]]}, "structure_after_r2scan": {"lattice_angstrom": [[10.921, -0.157, -0.057], [-0.157, 11.047, 0.1], [-0.057, 0.1, 11.269]], "sites_fractional": [["Hf", 0.9543, 0.8694, 0.1335], ["O", 0.5755, 0.6391, 0.3353], ["O", 0.0221, 0.014, 0.3879], ["Hf", 0.8623, 0.1151, 0.3734], ["O", 0.6723, 0.1204, 0.4132], ["O", 0.765, 0.3037, 0.7175], ["O", 0.9135, 0.8742, 0.7229], ["Sc", 0.7324, 0.2343, 0.0653], ["O", 0.5374, 0.079, 0.8893], ["O", 0.7437, 0.8332, 0.0317], ["O", 0.8241, 0.9498, 0.2466], ["O", 0.0596, 0.1478, 0.5708], ["O", 0.473, 0.9391, 0.7101], ["O", 0.5784, 0.1201, 0.1631], ["Hf", 0.627, 0.0273, 0.5657], ["Hf", 0.9913, 0.5163, 0.0161], ["Sc", 0.1132, 0.6647, 0.2296], ["O", 0.3832, 0.7855, 0.2794], ["Hf", 0.7302, 0.4637, 0.7941], ["Hf", 0.6026, 0.2086, 0.7863], ["O", 0.4765, 0.6233, 0.5259], ["Hf", 0.5258, 0.4363, 0.0173], ["Hf", 0.6167, 0.2742, 0.3156], ["O", 0.9063, 0.8137, 0.4974], ["O", 0.9405, 0.6337, 0.6473], ["O", 0.535, 0.1733, 0.62], ["O", 0.552, 0.3631, 0.4633], ["Hf", 0.0562, 0.335, 0.4966], ["O", 0.693, 0.5741, 0.6566], ["O", 0.977, 0.4703, 0.3933], ["O", 0.1287, 0.8415, 0.1866], ["O", 0.4334, 0.2806, 0.9893], ["Hf", 0.1697, 0.164, 0.7218], ["Hf", 0.4934, 0.7948, 0.4274], ["O", 0.6734, 0.3239, 0.9237], ["Sc", 0.7741, 0.789, 0.3547], ["O", 0.6636, 0.8377, 0.5332], ["O", 0.9063, 0.5045, 0.8479], ["O", 0.2378, 0.8469, 0.9524], ["Hf", 0.9782, 0.6344, 0.4686], ["Hf", 0.1302, 0.1059, 0.2567], ["O", 0.6141, 0.351, 0.1509], ["Hf", 0.5987, 0.7287, 0.9544], ["Hf", 0.8051, 0.944, 0.8728], ["Hf", 0.3344, 0.9508, 0.6044], ["Sc", 0.2377, 0.3942, 0.2459], ["O", 0.3408, 0.0359, 0.0353], ["Hf", 0.2697, 0.6612, 0.9148], ["O", 0.5047, 0.8743, 0.054], ["O", 0.1122, 0.512, 0.5614], ["Hf", 0.3029, 0.8811, 0.1404], ["Hf", 0.4255, 0.6136, 0.2191], ["Hf", 0.6293, 0.5308, 0.4744], ["O", 0.2643, 0.5829, 0.72], ["Hf", 0.0003, 0.9551, 0.5585], ["O", 0.0063, 0.2438, 0.3159], ["O", 0.0301, 0.3325, 0.6855], ["O", 0.615, 0.8677, 0.2946], ["O", 0.3902, 0.4449, 0.157], ["O", 0.9665, 0.9009, 0.9517], ["O", 0.7906, 0.2214, 0.2418], ["O", 0.2943, 0.1327, 0.5853], ["O", 0.2553, 0.0158, 0.7945], ["O", 0.868, 0.3894, 0.0828], ["O", 0.7348, 0.4268, 0.3419], ["O", 0.7646, 0.0643, 0.0063], ["O", 0.2792, 0.6724, 0.1047], ["O", 0.3916, 0.5226, 0.914], ["O", 0.3305, 0.7871, 0.5263], ["Hf", 0.0655, 0.5357, 0.7407], ["O", 0.7338, 0.0721, 0.742], ["O", 0.7048, 0.7984, 0.8047], ["O", 0.0245, 0.0425, 0.1379], ["O", 0.3019, 0.5413, 0.347], ["O", 0.078, 0.4781, 0.1811], ["O", 0.5388, 0.3847, 0.7553], ["O", 0.784, 0.6366, 0.4638], ["O", 0.9292, 0.7224, 0.2815], ["O", 0.4299, 0.2379, 0.3149], ["O", 0.2212, 0.2383, 0.1614], ["O", 0.0051, 0.0848, 0.7813], ["O", 0.4356, 0.7581, 0.8718], ["O", 0.1089, 0.7118, 0.8138], ["O", 0.1402, 0.6902, 0.4115], ["Hf", 0.3953, 0.1788, 0.1279], ["Hf", 0.7865, 0.7441, 0.6436], ["O", 0.1487, 0.9001, 0.64], ["O", 0.2159, 0.2999, 0.4112], ["O", 0.6483, 0.5599, 0.9137], ["O", 0.2895, 0.0224, 0.252], ["Hf", 0.8911, 0.3832, 0.2597], ["O", 0.5483, 0.62, 0.0918], ["Hf", 0.3659, 0.4315, 0.7604], ["Hf", 0.3876, 0.2676, 0.4914], ["Hf", 0.8872, 0.1881, 0.6664], ["Hf", 0.0975, 0.8886, 0.8264], ["O", 0.9925, 0.6809, 0.0691], ["O", 0.8767, 0.2627, 0.4956], ["O", 0.1395, 0.5083, 0.9159], ["O", 0.2587, 0.2951, 0.796], ["Hf", 0.411, 0.9497, 0.8871], ["O", 0.4699, 0.9742, 0.478], ["O", 0.3429, 0.4162, 0.5778], ["Hf", 0.2847, 0.6025, 0.5191], ["Hf", 0.6524, 0.9576, 0.1425], ["O", 0.834, 0.0412, 0.5484]]}, "run_times": ["r²SCAN and HSE06 on the channel's crystal in our DFT code (4 atoms): 11 s on 16 vCPUs (Intel Xeon).", "melt, quench and vibrations of the glass with PET-MAD, 6 runs (106 atoms): 2,211 to 2,326 s each on 4 vCPUs (AMD EPYC).", "r²SCAN relaxation of the glass in our DFT code, 6 runs (106 atoms): 157 to 809 s each on 16 vCPUs (AMD EPYC, Intel Xeon).", "levels of the glass in our DFT code, once with HSE06 and twice with dielectric-dependent PBE0, 6 runs (106 atoms): 526 to 819 s each on 16 vCPUs (AMD EPYC, Intel Xeon).", "melt and quench of the insulator on the channel with PET-MAD, 10 runs (283 atoms): 843 to 2,110 s each on 16 vCPUs (AMD EPYC, Intel Xeon).", "r²SCAN relaxation of the stack in our DFT code, 10 runs (373 atoms): 414 to 1,133 s each on 16 vCPUs (AMD EPYC, Intel Xeon)."]}